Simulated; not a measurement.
{"formula": "Ti3Rh2Pt", "space_group": "P4/mmm", "property": "Bader charges", "method": {"name": "r²SCAN, with Bader's analysis of the density", "program": "our DFT code", "known_error": "In our tests on over 100 crystals, our DFT code's and VASP's mean charges of an element differed by 0.01 e in the median, and by about 0.3 e at most, in perchlorates, where our DFT code's match a calculation with all the electrons."}, "notes": ["Sites are numbered by element in the order of the structure's list, and are given only where an element's atoms differ by 0.05 e or more.", "A Bader charge is not an oxidation state: in a salt it's usually smaller, and in an alloy it also counts how the atoms share the space.", "Our own script averages the atoms' charges, and gives any maximum of the density on a bond between two like atoms of a non-metal or metalloid to those atoms.", "Electrons between the atoms, as in an electride, count as an atom's unless the density has a maximum there.", "The values leave out spin–orbit coupling.", "The remaining notes are on the crystal's structure and ground state.", "r²SCAN can give a metal moments that are too large, or that the real one lacks, and can choose the wrong order."], "caution": "The crystal's structure or ground state is in some doubt; see the notes after the results.", "structure": {"cell": {"a": 2.902, "c": 10.692}, "sites": [["Ti", "1a", 0, 0, 0], ["Ti", "2g", 0, 0, 0.3232], ["Rh", "2h", 0.5, 0.5, 0.1535], ["Pt", "1d", 0.5, 0.5, 0.5]], "relaxed_in": "r²SCAN", "starting_structure": "a calculated one from the Alexandria database"}, "values": {"mean_charges_e": {"Ti": 1.41, "Rh": -1.41, "Pt": -1.42}, "charges_of_unlike_sites_e": {"Ti1": 1.45, "Ti2": 1.4}, "mean_basin_volumes_Å3": {"Ti": 9.7, "Rh": 19.5, "Pt": 21.7}}, "ground_state": {"method": "r²SCAN", "program": "our DFT code", "energy_above_hull_meV_per_atom": 35, "magnetic_order": "antiferromagnetic", "kind_of_order_is_decided_in_this_method": false}, "notes_on_the_results": {"notes": ["The remaining notes are on the crystal's structure and ground state.", "The magnetic order is undecided, since the lowest states are too close to rank with confidence."]}, "run_times": {"this_property": ["Our DFT code, r²SCAN single point with Bader charges (12 atoms, 576 k-points, spin-polarised): 21 s on 16 vCPUs (AMD EPYC)."]}}